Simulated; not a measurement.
{"formula": "MoBr3", "space_group": "P6_3/mcm", "property": "band gap and magnetic moments under pressure", "method": {"name": "r²SCAN+U+rVV10 (U = 2.7 eV on Mo), from cells of slightly less and more volume with the shape and atoms relaxed, at 0 K", "program": "dft", "known_error": "In our tests of r²SCAN on nine mostly stiff crystals without moments, the gap's dE/d ln V was on average 1.0 eV from the measured one and its dE/dP 7 meV per GPa, though a soft crystal's error per GPa can be many times that, and those tests say nothing of a magnet's slopes."}, "notes": ["Its molecules, chains or layers are only weakly bound to one another, so the modulus, and any slope per GPa, is rough.", "The remaining notes are on the crystal's structure and ground state.", "A real form can lie above another if it is made at high pressure or temperature. DFT can also misrank two forms, as r²SCAN puts rutile above anatase, and hcp Co above bcc.", "r²SCAN+U+rVV10 can choose the wrong magnetic order, or give one to a crystal that really has none."], "caution": "The crystal's structure or ground state is in some doubt; see the notes after the results.", "values": {"gap_slope_with_pressure_meV_per_GPa": -107, "gap_slope_with_log_volume_eV": 1.41, "least_direct_gap_slope_with_log_volume_eV": 1.3, "log_moment_slope_with_log_volume": 0.1, "hydrostatic_bulk_modulus_GPa": 13.2}, "structure": {"cell": {"a": 6.557, "c": 6.422}, "sites": [["Mo", "2b", 0, 0, 0], ["Br", "6g", 0.3158, 0, 0.25]], "relaxed_in": "r²SCAN+U+rVV10 (U = 2.7 eV on Mo)", "starting_structure": "a calculated one from the Materials Project"}, "ground_state": {"method": "r²SCAN+U+rVV10", "program": "dft", "energy_above_hull_meV_per_atom": 31, "band_gap_eV": 3.14, "magnetic_order": "antiferromagnetic"}, "notes_on_the_results": {"notes": ["With 2% less and more volume (steps of 0.02 in ln V), and the shape and atoms relaxed, in the same magnetic order, the pressure changes by +0.28 and −0.24 GPa, which is a bulk modulus of 13.2 GPa. Each 1% of volume changes a by 0.42% and c by 0.15%.", "The r²SCAN+U+rVV10 gap changes by −29 meV when squeezed and by +27 meV when stretched, so dE/d ln V is 1.41 eV and dE/dP is −107.1 meV per GPa.", "The least direct gap changes by −27 meV when squeezed and by +25 meV when stretched, so its dE/d ln V is 1.30 eV and its dE/dP is −98.9 meV per GPa.", "The integral of the spin density's size, which is 0.78 μB per atom, changes by −0.21% when squeezed and by +0.21% when stretched, so d ln m/d ln V is 0.10.", "The remaining notes are on the crystal's structure and ground state.", "The crystal's relaxation moved far from the starting structure.", "The crystal lies 31 meV per atom above another structure of this formula, one built by analogy with a form of CrBr₃, in space group R-3.", "A U works against bonds between atoms of Mo or W, and favours moments in their place. In this crystal, atoms of Mo or W have moments, and their polyhedra share edges or faces. Not all such neighbours really bond. But if these do, their moments, their couplings and the gap may be false, and a form with shorter bonds may be more stable.", "The gap in r²SCAN+U+rVV10 may be too narrow, but a U on Mo or W can also open a gap in a crystal that is really a metal."]}, "run_times": {"this_property": ["r²SCAN+U+rVV10 relaxation in a fixed cell, 5 runs (8 atoms, 6×6×6 k-mesh, spin-polarised): from 8 s (1 step) to 15 s (3 steps) on 16 vCPUs, summing to 56 s.", "r²SCAN+U+rVV10 single point with band energies, 3 runs (8 atoms, 6×6×6 k-mesh, bands at 38 k-points, spin-polarised): 9 to 10 s each on 16 vCPUs (AMD EPYC), summing to 28 s.", "Together these used 22 vCPU-minutes."]}}